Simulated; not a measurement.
{"series": "Wet etching of Y(OH)₂(H₂O)–OSi(OH)₃, with 3 further water molecules", "what_changes": "the etchant", "about": "These values are gathered from the members' own records, and the series may have further members that aren't given here. A pair of members is compared in the methods that have both. The methods disagree on it if two put it in opposite orders, each by more than any stated margin, and it's otherwise too close to tell if one is within that margin. Signs are counted likewise. A percentage is null where the mean size is within the margin. Agreement between methods doesn't show that they're right.", "quantities": [{"quantity": "the free-energy barrier at 25 °C, in kJ/mol, as the largest rise from the separate reactants, their complex or an intermediate", "methods_and_checks": ["Each cluster is a free molecule, whose name gives the bond that breaks after a dash, or as atoms 1 and 2 of its SMILES, and one step's rate isn't a film's etch rate. The functionals' values are def2-TZVPD single points by PySCF 2.15.1, in SMD water unless another continuum is named, on B3LYP-D4's structures, which a learned potential proposed, and with B3LYP-D4's vibrations. Any CCSD(T) is Psi4 1.11's DLPNO, with MP2's correction to the basis limit and ωB97M-V's solvation. The separate reactants are the cluster alone, and the etchant with its waters, each at 1 mol/L but for water, which is pure. Every method's barrier is along the path whose top is the lowest found by ωB97M-V, though it may start from a minimum beside that path, and every method's highest free energy is on that same path, which needn't be the lowest by the other methods. These calculations missed their check against measurements. ωB97M-V's barriers are 13 kJ/mol (17%) off on average for molecules in water, and order 49 of 53 clearly different pairs rightly, but its differences are about as far off as the measured ones are large. Against films' etch rates it's 27 kJ/mol (30%) off for Si, Ge and their compounds, and 44 (54%) too low for metals' oxides. It orders only 24 of 35 clear pairs of films rightly, and wrongly makes nitride faster than silica in dilute HF, and Ge slower than Si in H₂O₂.", "A metal starts with at most four neighbours here, fewer than it has in many solids, and so may react far more easily than its film. Its levels include its uptake of water, which is taken to be fast, so they aren't like for like with a nonmetal's. It can take up only the case's own few waters, which it shares with any second metal, so it may still have too few.", {"for": ["OH⁻", "H₃O⁺ (hydrolysis)"], "about": "Water's own path also runs in such a bath, so a barrier above water's doesn't mean that this etchant slows the step."}, {"for": ["HF with H₃O⁺", "HCl"], "about": "The etchant's parts start together, and the cost of bringing them together from a dilute bath is left out."}], "members": [{"member": "water", "note": "Hydrolysis.", "ωB97M-V": 30.7, "PBE0-D3(BJ)": 29.5, "r²SCAN-D4": 26.2, "LC-ωPBE-D3(BJ)": 30.1, "ωB97M-V in C-PCM": 37.4}, {"member": "OH⁻", "note": "Hydrolysis.", "ωB97M-V": 37.2, "PBE0-D3(BJ)": 24.5, "r²SCAN-D4": 27.6, "LC-ωPBE-D3(BJ)": 32.9, "ωB97M-V in C-PCM": 43.6}, {"member": "H₃O⁺ (hydrolysis)", "note": "Hydrolysis.", "ωB97M-V": 51.8, "PBE0-D3(BJ)": 40.6, "r²SCAN-D4": 45.8, "LC-ωPBE-D3(BJ)": 45.6, "ωB97M-V in C-PCM": 54.4}, {"member": "HF", "note": "Binding first.", "ωB97M-V": 36.2, "PBE0-D3(BJ)": 33.0, "r²SCAN-D4": 29.2, "LC-ωPBE-D3(BJ)": 32.4, "ωB97M-V in C-PCM": 40.0}, {"member": "F⁻", "note": "Binding first. Its record lists a doubt.", "ωB97M-V": 33.6, "PBE0-D3(BJ)": 33.5, "r²SCAN-D4": 28.1, "LC-ωPBE-D3(BJ)": 33.9, "ωB97M-V in C-PCM": 38.1}, {"member": "HF₂⁻", "note": "Binding first.", "ωB97M-V": 33.4, "PBE0-D3(BJ)": 32.6, "r²SCAN-D4": 28.9, "LC-ωPBE-D3(BJ)": 32.3, "ωB97M-V in C-PCM": 33.2}, {"member": "HF with H₃O⁺", "note": "Binding first. Its zero leaves out the coming together of HF and H₃O⁺ from a dilute bath, whose free energy is +21 kJ/mol by ωB97M-V at 1 mol/L, from three waters round each.", "ωB97M-V": 46.2, "PBE0-D3(BJ)": 43.3, "r²SCAN-D4": 42.3, "LC-ωPBE-D3(BJ)": 42.2, "ωB97M-V in C-PCM": 41.4}, {"member": "H₃PO₄", "note": "Binding first.", "ωB97M-V": 42.9, "PBE0-D3(BJ)": 40.6, "r²SCAN-D4": 39.4, "LC-ωPBE-D3(BJ)": 40.9, "ωB97M-V in C-PCM": 41.1}, {"member": "HCl", "note": "Binding first. Its zero leaves out the coming together of Cl⁻ and H₃O⁺ from a dilute bath, whose free energy is +22 kJ/mol by ωB97M-V at 1 mol/L, from three waters round each.", "ωB97M-V": 39.2, "PBE0-D3(BJ)": 36.6, "r²SCAN-D4": 32.7, "LC-ωPBE-D3(BJ)": 35.9, "ωB97M-V in C-PCM": 36.7}, {"member": "H₂O₂, keeping its O–O bond", "note": "Binding first.", "ωB97M-V": 34.9, "PBE0-D3(BJ)": 35.0, "r²SCAN-D4": 30.6, "LC-ωPBE-D3(BJ)": 35.2, "ωB97M-V in C-PCM": 38.9}], "agreement": {"margin": 4.0, "all methods": {"on_each_member's_sign": {"agree": 10, "disagree": 0}, "on_each_pair's_order": {"agree": 9, "disagree": 5, "too_close_to_tell": 31}}, "PBE0-D3(BJ) against ωB97M-V": {"on_each_member's_sign": {"agree": 10, "disagree": 0}, "on_each_pair's_order": {"agree": 21, "disagree": 1, "too_close_to_tell": 23}, "mean_difference": -3.69, "mean_absolute_difference_as_percent_of_the_mean_size": 9.6, "mean_absolute_difference_in_changes_between_members_as_percent_of_their_mean_size": 61.9}, "r²SCAN-D4 against ωB97M-V": {"on_each_member's_sign": {"agree": 10, "disagree": 0}, "on_each_pair's_order": {"agree": 24, "disagree": 0, "too_close_to_tell": 21}, "mean_difference": -5.53, "mean_absolute_difference_as_percent_of_the_mean_size": 14.3, "mean_absolute_difference_in_changes_between_members_as_percent_of_their_mean_size": 27.4}, "LC-ωPBE-D3(BJ) against ωB97M-V": {"on_each_member's_sign": {"agree": 10, "disagree": 0}, "on_each_pair's_order": {"agree": 23, "disagree": 0, "too_close_to_tell": 22}, "mean_difference": -2.47, "mean_absolute_difference_as_percent_of_the_mean_size": 6.7, "mean_absolute_difference_in_changes_between_members_as_percent_of_their_mean_size": 34.5}, "ωB97M-V in C-PCM against ωB97M-V": {"on_each_member's_sign": {"agree": 10, "disagree": 0}, "on_each_pair's_order": {"agree": 13, "disagree": 0, "too_close_to_tell": 32}, "mean_difference": 1.87, "mean_absolute_difference_as_percent_of_the_mean_size": 9.7, "mean_absolute_difference_in_changes_between_members_as_percent_of_their_mean_size": 62.1}}}, {"quantity": "the path's highest free energy above the separate reactants at 25 °C, in kJ/mol", "methods_and_checks": ["Each cluster is a free molecule, whose name gives the bond that breaks after a dash, or as atoms 1 and 2 of its SMILES, and one step's rate isn't a film's etch rate. The functionals' values are def2-TZVPD single points by PySCF 2.15.1, in SMD water unless another continuum is named, on B3LYP-D4's structures, which a learned potential proposed, and with B3LYP-D4's vibrations. Any CCSD(T) is Psi4 1.11's DLPNO, with MP2's correction to the basis limit and ωB97M-V's solvation. The separate reactants are the cluster alone, and the etchant with its waters, each at 1 mol/L but for water, which is pure. Every method's barrier is along the path whose top is the lowest found by ωB97M-V, though it may start from a minimum beside that path, and every method's highest free energy is on that same path, which needn't be the lowest by the other methods. These calculations missed their check against measurements. ωB97M-V's barriers are 13 kJ/mol (17%) off on average for molecules in water, and order 49 of 53 clearly different pairs rightly, but its differences are about as far off as the measured ones are large. Against films' etch rates it's 27 kJ/mol (30%) off for Si, Ge and their compounds, and 44 (54%) too low for metals' oxides. It orders only 24 of 35 clear pairs of films rightly, and wrongly makes nitride faster than silica in dilute HF, and Ge slower than Si in H₂O₂.", "A metal starts with at most four neighbours here, fewer than it has in many solids, and so may react far more easily than its film. Its levels include its uptake of water, which is taken to be fast, so they aren't like for like with a nonmetal's. It can take up only the case's own few waters, which it shares with any second metal, so it may still have too few.", {"for": ["OH⁻", "H₃O⁺ (hydrolysis)"], "about": "Water's own path also runs in such a bath, so a barrier above water's doesn't mean that this etchant slows the step."}, {"for": ["HF with H₃O⁺", "HCl"], "about": "The etchant's parts start together, and the cost of bringing them together from a dilute bath is left out."}], "members": [{"member": "water", "ωB97M-V": -13.5, "PBE0-D3(BJ)": -6.4, "r²SCAN-D4": -20.8, "LC-ωPBE-D3(BJ)": -9.5, "ωB97M-V in C-PCM": -47.2}, {"member": "OH⁻", "ωB97M-V": -22.4, "PBE0-D3(BJ)": -22.9, "r²SCAN-D4": -32.9, "LC-ωPBE-D3(BJ)": -16.4, "ωB97M-V in C-PCM": -64.5}, {"member": "H₃O⁺ (hydrolysis)", "ωB97M-V": -53.6, "PBE0-D3(BJ)": -44.3, "r²SCAN-D4": -53.0, "LC-ωPBE-D3(BJ)": -48.1, "ωB97M-V in C-PCM": -88.4}, {"member": "HF", "ωB97M-V": -61.7, "PBE0-D3(BJ)": -49.0, "r²SCAN-D4": -62.4, "LC-ωPBE-D3(BJ)": -56.4, "ωB97M-V in C-PCM": -99.7}, {"member": "F⁻", "ωB97M-V": -18.6, "PBE0-D3(BJ)": -4.5, "r²SCAN-D4": -22.8, "LC-ωPBE-D3(BJ)": -5.0, "ωB97M-V in C-PCM": -64.1}, {"member": "HF₂⁻", "ωB97M-V": -55.7, "PBE0-D3(BJ)": -43.4, "r²SCAN-D4": -63.4, "LC-ωPBE-D3(BJ)": -45.0, "ωB97M-V in C-PCM": -92.9}, {"member": "HF with H₃O⁺", "ωB97M-V": -138.4, "PBE0-D3(BJ)": -112.8, "r²SCAN-D4": -126.1, "LC-ωPBE-D3(BJ)": -127.5, "ωB97M-V in C-PCM": -185.2}, {"member": "H₃PO₄", "ωB97M-V": -104.7, "PBE0-D3(BJ)": -86.1, "r²SCAN-D4": -102.3, "LC-ωPBE-D3(BJ)": -100.0, "ωB97M-V in C-PCM": -123.8}, {"member": "HCl", "ωB97M-V": -73.1, "PBE0-D3(BJ)": -60.0, "r²SCAN-D4": -68.7, "LC-ωPBE-D3(BJ)": -68.5, "ωB97M-V in C-PCM": -117.8}, {"member": "H₂O₂, keeping its O–O bond", "ωB97M-V": -26.1, "PBE0-D3(BJ)": -17.2, "r²SCAN-D4": -38.0, "LC-ωPBE-D3(BJ)": -18.2, "ωB97M-V in C-PCM": -64.0}], "agreement": {"margin": 4.0, "all methods": {"on_each_member's_sign": {"agree": 10, "disagree": 0}, "on_each_pair's_order": {"agree": 39, "disagree": 2, "too_close_to_tell": 4}}, "PBE0-D3(BJ) against ωB97M-V": {"on_each_member's_sign": {"agree": 10, "disagree": 0}, "on_each_pair's_order": {"agree": 41, "disagree": 0, "too_close_to_tell": 4}, "mean_difference": 12.1, "mean_absolute_difference_as_percent_of_the_mean_size": 21.5, "mean_absolute_difference_in_changes_between_members_as_percent_of_their_mean_size": 16.9}, "r²SCAN-D4 against ωB97M-V": {"on_each_member's_sign": {"agree": 10, "disagree": 0}, "on_each_pair's_order": {"agree": 40, "disagree": 0, "too_close_to_tell": 5}, "mean_difference": -2.26, "mean_absolute_difference_as_percent_of_the_mean_size": 10.9, "mean_absolute_difference_in_changes_between_members_as_percent_of_their_mean_size": 19.1}, "LC-ωPBE-D3(BJ) against ωB97M-V": {"on_each_member's_sign": {"agree": 10, "disagree": 0}, "on_each_pair's_order": {"agree": 41, "disagree": 1, "too_close_to_tell": 3}, "mean_difference": 7.32, "mean_absolute_difference_as_percent_of_the_mean_size": 12.9, "mean_absolute_difference_in_changes_between_members_as_percent_of_their_mean_size": 8.1}, "ωB97M-V in C-PCM against ωB97M-V": {"on_each_member's_sign": {"agree": 10, "disagree": 0}, "on_each_pair's_order": {"agree": 41, "disagree": 0, "too_close_to_tell": 4}, "mean_difference": -38.0, "mean_absolute_difference_as_percent_of_the_mean_size": 66.9, "mean_absolute_difference_in_changes_between_members_as_percent_of_their_mean_size": 19.0}}}, {"quantity": "the free energy of the whole reaction with the neutral reagent, between separate molecules with no explicit water at 25 °C, in kJ/mol", "methods_and_checks": ["Each cluster is a free molecule, whose name gives the bond that breaks after a dash, or as atoms 1 and 2 of its SMILES, and one step's rate isn't a film's etch rate. The functionals' values are def2-TZVPD single points by PySCF 2.15.1, in SMD water unless another continuum is named, on B3LYP-D4's structures, which a learned potential proposed, and with B3LYP-D4's vibrations. Any CCSD(T) is Psi4 1.11's DLPNO, with MP2's correction to the basis limit and ωB97M-V's solvation. The separate reactants are the cluster alone, and the etchant with its waters, each at 1 mol/L but for water, which is pure.", "Against eight measured equilibria, ωB97M-V's net reactions are 28 kJ/mol (109%) too favourable for the four in which HF replaces a borate's OH, and 6 (47%) off on average for the rest.", {"for": ["HF"], "about": "Against the NBS tables (Wagman et al., J. Phys. Chem. Ref. Data 11, Suppl. 2, 1982), ωB97M-V in SMD hydrates a lone HF 14 kJ/mol (43%) too weakly, and a water 4 kJ/mol (16%) too strongly, which by itself makes the side with HF too high."}], "members": [{"member": "water", "ωB97M-V": 25.5, "PBE0-D3(BJ)": 27.6, "r²SCAN-D4": 26.9, "LC-ωPBE-D3(BJ)": 27.3, "CCSD(T)": 27.6, "ωB97M-V in C-PCM": 20.3}, {"member": "HF", "ωB97M-V": -46.4, "PBE0-D3(BJ)": -44.0, "r²SCAN-D4": -46.4, "LC-ωPBE-D3(BJ)": -48.2, "CCSD(T)": -43.1, "ωB97M-V in C-PCM": -47.7}, {"member": "H₃PO₄", "note": "The form of O=P(O)(O)[O][Y]([OH])([OH])<-[OH2] that is used has O(P) and OH₂(Y) in place of the named form's OH(P) and OH(Y), since none was found that is clearly lower by ωB97M-V.", "ωB97M-V": -52.4, "PBE0-D3(BJ)": -53.5, "r²SCAN-D4": -51.4, "LC-ωPBE-D3(BJ)": -57.2, "CCSD(T)": -51.8, "ωB97M-V in C-PCM": -20.6}, {"member": "HCl", "ωB97M-V": -60.7, "PBE0-D3(BJ)": -61.1, "r²SCAN-D4": -59.0, "LC-ωPBE-D3(BJ)": -57.7, "CCSD(T)": -60.0, "ωB97M-V in C-PCM": -66.2}, {"member": "H₂O₂, keeping its O–O bond", "ωB97M-V": 9.6, "PBE0-D3(BJ)": 13.3, "r²SCAN-D4": 6.8, "LC-ωPBE-D3(BJ)": 14.7, "CCSD(T)": 7.6, "ωB97M-V in C-PCM": 0.6}], "agreement": {"margin": 4.0, "all methods": {"on_each_member's_sign": {"agree": 4, "disagree": 0, "too_close_to_tell": 1}, "on_each_pair's_order": {"agree": 8, "disagree": 1, "too_close_to_tell": 1}}, "PBE0-D3(BJ) against ωB97M-V": {"on_each_member's_sign": {"agree": 5, "disagree": 0}, "on_each_pair's_order": {"agree": 10, "disagree": 0}, "mean_difference": 1.34, "mean_absolute_difference_as_percent_of_the_mean_size": 5.0, "mean_absolute_difference_in_changes_between_members_as_percent_of_their_mean_size": 5.3}, "r²SCAN-D4 against ωB97M-V": {"on_each_member's_sign": {"agree": 5, "disagree": 0}, "on_each_pair's_order": {"agree": 10, "disagree": 0}, "mean_difference": 0.26, "mean_absolute_difference_as_percent_of_the_mean_size": 3.5, "mean_absolute_difference_in_changes_between_members_as_percent_of_their_mean_size": 4.4}, "LC-ωPBE-D3(BJ) against ωB97M-V": {"on_each_member's_sign": {"agree": 5, "disagree": 0}, "on_each_pair's_order": {"agree": 9, "disagree": 0, "too_close_to_tell": 1}, "mean_difference": 0.66, "mean_absolute_difference_as_percent_of_the_mean_size": 8.5, "mean_absolute_difference_in_changes_between_members_as_percent_of_their_mean_size": 10.5}, "CCSD(T) against ωB97M-V": {"on_each_member's_sign": {"agree": 5, "disagree": 0}, "on_each_pair's_order": {"agree": 10, "disagree": 0}, "mean_difference": 0.94, "mean_absolute_difference_as_percent_of_the_mean_size": 4.5, "mean_absolute_difference_in_changes_between_members_as_percent_of_their_mean_size": 5.2}, "ωB97M-V in C-PCM against ωB97M-V": {"on_each_member's_sign": {"agree": 4, "disagree": 0, "too_close_to_tell": 1}, "on_each_pair's_order": {"agree": 9, "disagree": 1}, "mean_difference": 2.16, "mean_absolute_difference_as_percent_of_the_mean_size": 27.1, "mean_absolute_difference_in_changes_between_members_as_percent_of_their_mean_size": 36.6}}}]}